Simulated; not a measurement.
{"film": "amorphous Ga–Zn oxide (Ga:Zn = 5:1)", "defect": "an oxygen vacancy", "method": "Plane-wave PAW DFT in VASP 6.6.1, with the potentials In_d, Ga_d_GW, Zn, O and H, at 450 eV, in a periodic amorphous cell of about 72 metal atoms, made self-consistent at the one k-point (¼, ¼, ¼). Each run begins with a rough one in PBEsol, which in a charged cell gives a BRMIX warning, as it starts from neutral atoms. Every run is a single point at a structure that r²SCAN relaxed in our DFT code, in a cell that a learned potential had quenched. A defect's structure is a minimum from a search about one site. It needn't be the lowest there, nor its charge the stable one. The cell has one defect for about 100 O, and a uniform background cancels any charge. Its O are matched to the perfect film's by the least movement, which also names any vacant site, and a distance from the defect is from the nearest of that site and its H. r²SCAN and LAK are meta-GGAs, and HSE06 is a screened hybrid. A quadrupole coupling, as NMR sees it, is C_Q = eQV_zz/h, where V_zz is the largest principal value in size of the electric field gradient at the nucleus, with the atoms at rest and no spin. η is that tensor's asymmetry, from 0 to 1, and near 1 the sign of C_Q means little. Q is 2.85783 for ²H, −25.58 for ¹⁷O, 772 for ¹¹⁵In, 107 for ⁷¹Ga and 122 for ⁶⁷Zn, in mb (Pyykkö, Mol. Phys. 116, 1328, 2018), the last good to 8%. The cores are frozen, so their polarisation is left out. The atoms described are any H, any hydroxyl's O, the nearest metal to any H on metal and, where electrons are trapped, the nearby metal or pair of metals whose spheres gain most s electrons in r²SCAN. Beside an H, those must also match the metals that hold the electrons in our DFT code. If that leaves no O or no metal, the most changed one is added, which is that within 4 Å whose 1s level the defect moves most, up or down. In, Ga and Zn count as bonded to O within 2.65, 2.35 and 2.5 Å, and to H within 2.45, 2.2 and 2.25, and H to O within 1.3.", "film's_making": "The film is modelled by 8 cubic, periodic and stoichiometric cells of 174 atoms, with no surface and no hydrogen of their own. A learned potential cooled each from a melt, at 10 K/ps from 1,900 to 700 K, at no pressure. r²SCAN relaxed the cells to zero pressure, though a cube keeps a shear stress of about 1 GPa, and aged them: it put a vacancy (neutral, and +2) or a proton at each O, or a hydride beside each metal atom, relaxed, undid that and relaxed again, and kept any form that was over 0.04 eV lower with no O–O or metal–metal bond. A wider search can still find lower ones. A sputtered or ALD film isn't made so, and its structure may differ.", "known_errors": "Against PySCF's r²SCAN with all electrons in 11 small molecules, the gradients at In, Ga and Zn were on average 10 to 12% too small with the usual potentials, and 2 to 4% with semicore ones, which free the next s and p shells. With either they were about 4% too small at O, and 3% too large at H. In four cells of amorphous InGaZnO₄, semicore potentials raised In's by 10%, Ga's by 9% and Zn's by 4%. No value here is corrected for that. In five defects' cells with the usual potentials, a cutoff of 600 eV or four k-points moved an element's in r²SCAN by under 1% on average. No larger cell was tried, and no second code has repeated a film.", "lab_check": "Against seven measured couplings of Zn, Ga and O in crystalline oxides and hydroxides, r²SCAN's median miss was 20%, which misses our bar of 15%, LAK's 20% and HSE06's 18%. r²SCAN's were 20 to 26% too small at three Ga, 43% at the one Zn, and up to 17% too large at three O. With semicore potentials, which we tried afterwards, its median miss was 18%. We found none at In or H, or in a film.", "series": "Quadrupole couplings: oxygen vacancies in amorphous Ga–Zn oxide (Ga:Zn = 5:1)", "cell": {"name": "cell 1, site 122", "atoms_with_no_defect": "Ga60 Zn12 O102", "side_Å": 12.77, "film's_density_g/cm³": 5.2}, "charge": "0", "metals_about_the_vacant_site_in_the_perfect_film": "Ga2Zn2", "atoms_within_4_Å_of_the_defect_or_described_below,_by_their_numbers_in_this_cell,_xyz_in_Å": "the vacant site: 0.00 0.00 0.00; Ga 26: -1.40 -0.09 -0.62; Ga 0: 0.28 -0.90 1.47; Zn 64: 0.86 2.35 0.35; Zn 61: 0.92 -0.02 -2.47; O 134: 1.70 1.48 -1.39; O 90: -1.91 1.66 -0.97; O 141: -1.13 -0.54 -2.44; O 111: -1.43 -0.63 2.40; O 158: 2.75 -0.30 0.98; O 77: -0.46 2.34 1.85; O 143: -2.93 -1.18 -0.16; O 97: 1.84 -1.66 -2.06; O 138: 1.03 -0.11 3.14; Ga 14: -1.64 1.18 2.63; O 116: 0.82 -2.50 2.37; Zn 71: 3.39 1.01 -0.41; Ga 39: -2.82 -1.55 1.65; O 102: 2.46 2.26 1.50; O 130: 0.06 3.60 -0.84; Ga 7: 2.65 0.72 2.60; O 160: 0.50 -3.81 0.15; Ga 15: -1.17 3.01 -2.17; Ga 22: 1.44 -3.40 -1.47", "nuclei": [{"nucleus": "¹⁷O of atom 158", "is": "the most changed O within 4 Å", "neighbours_(and_how_many_O_each_metal_has)": "Ga at 1.91 Å (5 O), Ga at 1.92 Å (5 O), Zn at 2.02 Å (5 O)", "from_the_defect_Å": 2.94, "in_the_perfect_film": "Ga at 1.95 Å (5 O), Ga at 1.97 Å (5 O), Ga at 2.09 Å (5 O), Zn at 2.21 Å (5 O)", "moved_from_there_Å": 0.24, "in_the_perfect_film_in_r²SCAN": {"C_Q_MHz": 3.26, "η": 0.47}, "C_Q_MHz": {"r²SCAN": -2.29, "LAK": -2.14, "HSE06": -2.46}, "η": {"r²SCAN": 0.23, "LAK": 0.26, "HSE06": 0.21}}, {"nucleus": "⁷¹Ga of atom 0", "is": "a metal with a share of the trapped electrons", "neighbours": "O at 1.91, 1.96 and 1.99 Å; nearest metal Ga at 2.80 Å", "from_the_defect_Å": 1.75, "in_the_perfect_film": "O at 1.87, 1.89, 1.96, 1.98 and 2.09 Å; nearest metal Ga at 2.88 Å", "moved_from_there_Å": 0.31, "s_electrons_gained_in_r²SCAN": 0.12, "in_the_perfect_film_in_r²SCAN": {"C_Q_MHz": -24.3, "η": 0.56}, "C_Q_MHz": {"r²SCAN": -24.7, "LAK": -26.2, "HSE06": -26.0}, "η": {"r²SCAN": 0.6, "LAK": 0.57, "HSE06": 0.57}}, {"nucleus": "⁷¹Ga of atom 26", "is": "a metal with a share of the trapped electrons", "neighbours": "O at 1.86, 1.90 and 1.93 Å; nearest metal Ga at 2.80 Å", "from_the_defect_Å": 1.54, "in_the_perfect_film": "O at 1.81, 1.86, 1.87 and 1.87 Å; nearest metal Zn at 2.97 Å", "moved_from_there_Å": 0.36, "s_electrons_gained_in_r²SCAN": 0.06, "in_the_perfect_film_in_r²SCAN": {"C_Q_MHz": -11.0, "η": 0.9}, "C_Q_MHz": {"r²SCAN": -11.4, "LAK": -12.1, "HSE06": -12.1}, "η": {"r²SCAN": 0.92, "LAK": 0.91, "HSE06": 0.88}}], "other_atoms_within_4_Å": {"columns": "the atom (and its neighbours), its distance from the defect in Å, C_Q in MHz in the perfect film in r²SCAN, the same here in r²SCAN, LAK and HSE06, and η here in r²SCAN", "rows": ["Zn 64 (4 O, was 5 O) 2.53 21.2 35.2 36.0 35.3 0.50", "Zn 61 (4 O, was 5 O) 2.63 16.9 19.2 19.6 19.4 0.84", "O 134 (GaZn3) 2.65 2.82 2.57 2.46 2.63 0.59", "O 90 (Ga2Zn) 2.71 5.43 5.80 5.47 5.98 0.65", "O 141 (Ga3Zn) 2.75 1.82 -2.42 2.32 -2.51 0.99", "O 111 (Ga3) 2.87 4.85 3.94 3.66 4.13 0.57", "O 77 (Ga2Zn) 3.02 5.45 6.02 5.69 6.19 0.19", "O 143 (Ga3) 3.16 5.62 5.37 5.02 5.59 0.40", "O 97 (Ga2Zn) 3.22 5.25 5.25 4.93 5.42 0.15", "O 138 (Ga4) 3.31 -2.69 -2.84 -2.77 -2.87 0.81", "Ga 14 (4 O) 3.32 17.1 19.6 19.5 20.1 0.21", "O 116 (Ga3) 3.54 5.41 5.14 4.89 5.28 0.22", "Zn 71 (5 O) 3.56 15.7 23.3 23.8 23.7 0.77", "Ga 39 (4 O) 3.61 7.5 9.4 9.4 9.5 0.84", "O 102 (Ga2Zn2) 3.67 3.47 4.07 3.83 4.23 0.10", "O 130 (Ga2Zn) 3.70 4.41 4.37 4.16 4.48 0.47", "Ga 7 (5 O) 3.79 11.3 10.4 10.3 10.7 0.64", "O 160 (Ga3) 3.84 -5.33 -5.65 -5.37 -5.83 0.82", "Ga 15 (5 O) 3.90 11.3 -10.3 -10.3 -10.5 0.96", "Ga 22 (5 O) 3.97 10.9 10.5 10.4 10.8 0.28"]}, "run_times": ["r²SCAN ground state, with core levels and field gradients, in VASP, 2 runs (173 to 174 atoms): 551 to 764 s each on 16 vCPUs (AMD EPYC, Intel Xeon).", "LAK ground state, with core levels and field gradients, in VASP (173 atoms): 542 s on 16 vCPUs (Intel Xeon).", "HSE06 ground state, with core levels and field gradients, in VASP (173 atoms): 2,505 s on 16 vCPUs (AMD EPYC)."]}